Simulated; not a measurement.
{"formula": "BaMn2F6", "space_group": "P-31m", "property": "dielectric response", "method": {"name": "r²SCAN+U (U = 1.7 eV on Mn) finite displacements for the vibrations and the Born charges, by forces and Berry phases, and HSE06 perturbation theory for the electronic permittivity, at 0 K, in its magnetic order", "program": "dft", "known_error": "In our tests of this method on magnetic insulators in which HSE06 gave a value, most of them with a U, the electronic permittivity was typically 5% from the measured one (12 crystals, whose mean errors reached 10%), and the static one typically 7% (15, many measured at room temperature, whose mean errors reached 21%)."}, "notes": ["Perturbation theory here doesn't take r²SCAN with spin, so the electronic permittivity is HSE06's, on the same structure.", "The indices and the reflectance, at normal incidence, hold well below the gap and above the vibrations, and the polarisability is by Clausius and Mossotti's relation. A single permittivity is a mean over directions, and the single index and the reflectance follow from the mean electronic permittivity. The principal indices are listed lowest first, and the birefringence is their spread.", "Tensors have x along a and y in the plane of a and b, and a Born tensor is that of the atom at its site's listed position, with a row for each direction of the field.", "The listed frequencies are harmonic, at Γ and transverse, with each degenerate set given once. Stability away from Γ wasn't calculated.", "The remaining notes are on the crystal's structure and ground state.", "In our tests on five chlorides and bromides, the gap in r²SCAN with a U was up to 1.5 eV too narrow. We have tested no fluoride, whose gap may be several eV too narrow.", "r²SCAN+U can choose the wrong magnetic order, or give one to a crystal that really has none."], "caution": "The crystal's structure or ground state is in some doubt; see the notes after the results.", "structure": {"cell": {"a": 5.602, "c": 5.535}, "sites": [["Ba", "1a", 0, 0, 0], ["Mn", "2d", "1/3", "2/3", 0.5], ["F", "6k", 0.3701, 0, 0.2901]], "relaxed_in": "r²SCAN+U (U = 1.7 eV on Mn)", "starting_structure": "a calculated one from the Alexandria database"}, "values": {"static_permittivity": 8.69, "electronic_permittivity": 2.12, "ionic_permittivity": 6.57, "refractive_index": 1.46, "principal_refractive_indices": [1.447, 1.461, 1.461], "birefringence": 0.014, "reflectance_below_the_gap": 0.035, "electronic_polarisability_Å3_per_formula_unit": 9.77, "static_permittivity_tensor": [[7.6, 0, 0], [0, 7.6, 0], [0, 0, 10.9]], "electronic_permittivity_tensor": [[2.14, 0, 0], [0, 2.14, 0], [0, 0, 2.09]], "born_charges_e": [{"site": "Ba", "mean": 2.62, "tensor": [[2.52, 0, 0], [0, 2.52, 0], [0, 0, 2.84]]}, {"site": "Mn", "mean": 2.23, "tensor": [[2.36, 0, 0], [0, 2.36, 0], [0, 0, 1.96]]}, {"site": "F", "mean": -1.18, "tensor": [[-1.13, 0, -0.41], [0, -1.28, 0], [-0.42, 0, -1.13]]}], "infrared_active_frequencies_cm-1": [58, 102, 154, 192, 272, 309, 331], "permittivity_that_each_adds": [2.28, 1.86, 0.34, 0.1, 0.17, 1.27, 0.55], "other_optical_frequencies_cm-1": [101, 114, 169, 232, 248, 321, 370, 388, 412], "highest_polar_longitudinal_frequency_cm-1": 451}, "ground_state": {"method": "r²SCAN+U", "program": "dft", "energy_above_hull_meV_per_atom": 26, "magnetic_order": "ferromagnetic", "kind_of_order_is_decided_in_this_method": false}, "notes_on_the_results": {"notes": ["Of the 6.57 that the ions add to the mean permittivity, 2.28 comes from the vibration at 58 cm⁻¹ (kinetic energy 67% F and 32% Ba), 1.86 from that at 102 cm⁻¹ (54% Ba and 36% F) and 1.27 from that at 309 cm⁻¹ (66% F and 34% Mn). The polar vibrations' mean frequency, weighted by what each adds and taken over inverse squares, is 85 cm⁻¹.", "The lowest optical vibration's kinetic energy is 67% F and 32% Ba, and the highest one's 100% F.", "The structure's symmetry forbids piezoelectricity.", "For comparison, the crystal was relaxed again and calculated wholly in PBEsol, with a U of 3.9 eV on Mn. Its volume there is 0.7% smaller. Its gap on the k-mesh is then 3.44 eV. That gives a mean electronic permittivity of 2.30 and a static one of 8.70, with the lowest vibration at 65 cm⁻¹. That relaxation, and any run in PBEsol with phonons or Berry phases, count in this record's times, but not in its values.", "The remaining notes are on the crystal's structure and ground state.", "The magnetic order is undecided, since the lowest states are too close to rank with confidence.", "The gap depends on the order: in r²SCAN+U and on the same k-points, another state, with opposed spins and no net moment, has a gap that is 0.25 eV wider."]}, "run_times": {"this_property": ["r²SCAN+U finite-difference Γ-point phonons with their ground state (9 atoms, 4×4×4 k-mesh, spin-polarised): 35 s on 16 vCPUs (Intel Xeon).", "r²SCAN+U single point with Berry-phase polarisation, 7 runs (9 atoms, 4×4×4 k-mesh, spin-polarised): 11 to 26 s each on 4 vCPUs (Intel Xeon), summing to 2.5 min.", "HSE06 single point (9 atoms, 3×3×3 k-mesh, spin-polarised): 12 s on 16 vCPUs (Intel Xeon).", "HSE06 DFPT permittivity and Born charges with their ground state (9 atoms, 3×3×3 k-mesh, further k-points of its own for the field's response, spin-polarised): 3.1 min on 16 vCPUs (Intel Xeon).", "PBEsol+U single point, 2 runs (9 atoms, spin-polarised): 8 s (4×4×4 k-mesh) and 14 s (7×7×7 k-mesh) on 4 vCPUs (AMD EPYC).", "PBEsol+U relaxation (9 atoms, 4×4×4 k-mesh, spin-polarised, 5 steps): 10 s on 4 vCPUs (AMD EPYC).", "PBEsol+U single point with band energies, 3 runs (9 atoms, 7×7×7 k-mesh, spin-polarised): from 16 s (bands at 15 k-points) to 25 s (bands at 67 k-points) on 4 vCPUs (AMD EPYC), summing to 57 s.", "PBEsol+U DFPT Γ-point phonons, permittivity and Born charges with their ground state (9 atoms, 80 k-points, further k-points of its own for the field's response, spin-polarised): 46 s on 16 vCPUs (Intel Xeon).", "Together these used 90 vCPU-minutes."]}}